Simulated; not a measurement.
{"formula": "RbAu2F8", "space_group": "P-1", "property": "relaxed structure and formation energy", "method": {"name": "r²SCAN", "program": "our DFT code", "known_error": "On oxides and halides in our tests, it missed measured formation enthalpies by 0.07 eV per atom and volumes by 1% on average. Its competing phases and elements may have used any of our builds. Put on one zero, their energies agreed within 0.13 meV per atom in nine of ten, but about one magnetic run in fifty ended in another state."}, "notes": ["A learned potential took the relaxation's first steps, and DFT finished it. No distortion of lower symmetry was looked for, except any that an order of spins or orbitals brings, so the crystal may be unstable against one.", "The values with spin–orbit coupling rest on a further run, with no atom moved and the spins started along c. All the others leave it out. In our tests on six compounds, our DFT code and VASP differed by 0.01 eV per atom on average in the coupling's effect on the formation energy.", "The hull is built from a list of measured and predicted phases of these elements, in the same method. Most of those were relaxed by a learned potential and then loosely by DFT, which in a few left the potential's cell as it was.", "In our tests the cohesive energies of 22 transition metals missed by 0.4 eV per atom on average, and a compound carries its elements' errors in proportion.", "A label such as F1 counts that element's sites, in the structure's order.", "The formation energy is relative to bcc Rb, fcc Au and F₂ molecules.", "Our list of phases has no other structure of this formula, so none was compared.", "Without a U, r²SCAN can turn an insulating oxide or halide with moments into a metal.", "r²SCAN can give a metal moments that are too large, or that the real one lacks, and can choose the wrong order."], "caution": "Some of these results are doubtful; see the notes after them.", "values": {"formation_energy_eV_per_atom": -1.518, "energy_above_hull_meV_per_atom": 55, "cohesive_energy_eV_per_atom": 2.85, "band_gap_eV": 0.0, "states_at_fermi_level_per_eV_per_atom": 0.24, "unenhanced_sommerfeld_coefficient_mJ_per_K2_per_mol_of_atoms": 0.56, "density_g_per_cm3": 6.01, "volume_Å3_per_atom": 15.86, "magnetic_order": "ferromagnetic", "kind_of_order_is_decided_in_this_method": false, "net_moment_μB_per_formula_unit": 1.0, "formation_energy_with_spin_orbit_eV_per_atom": -1.552, "band_gap_with_spin_orbit_eV": 0.0, "states_at_fermi_level_with_spin_orbit_per_eV_per_atom": 0.35, "dimensions_of_bonding": 3, "is_polar": false, "nearest_neighbours_Å": {"Au–F": 1.9, "Rb–F": 2.88}, "neighbours": {"Rb": "12 F at 2.88 to 3.53 Å [2 more F at 3.94 Å]", "Au": "6 F (4 at 1.90 to 1.93 and 2 at 2.55 to 2.62 Å) [AuF₄ square]", "F1": "1 Au at 1.90 Å and 1 Rb at 2.97 Å", "F2": "2 Au at 1.93 and 2.55 Å (107° apart) and 1 Rb at 3.11 Å", "F3": "2 Au at 1.93 and 2.62 Å (111° apart) and 2 Rb at 2.95 and 3.53 Å", "F4": "1 Au at 1.92 Å and 2 Rb at 2.88 and 3.30 Å"}, "shortest_distances_of_other_pairs_Å": {"Au–Au": 3.63}, "lowest_mixture_of_other_formulas": [{"formula": "AuF3", "space_group": "P6_122", "share_of_atoms": 0.364, "formation_energy_eV_per_atom": -1.152, "structure_is_from": "the Materials Project"}, {"formula": "RbAuF6", "space_group": "R-3", "share_of_atoms": 0.364, "formation_energy_eV_per_atom": -1.707, "structure_is_from": "our own calculations"}, {"formula": "RbAuF4", "space_group": "I4/mcm", "share_of_atoms": 0.273, "formation_energy_eV_per_atom": -1.954, "structure_is_from": "the Materials Project"}], "energy_above_that_mixture_meV_per_atom": 55}, "structure": {"cell": {"a": 4.532, "b": 6.545, "c": 6.589, "alpha": 63.62, "beta": 85.06, "gamma": 88.08}, "sites": [["Rb", "1a", 0, 0, 0], ["Au", "2i", 0.4227, 0.6963, 0.6372], ["F", "2i", 0.0866, 0.5027, 0.7755], ["F", "2i", 0.2401, 0.1041, 0.5079], ["F", "2i", 0.3796, 0.6887, 0.3512], ["F", "2i", 0.4617, 0.7338, 0.9067]], "relaxed_in": "r²SCAN", "before_relaxation": {"source": "a calculated one from the Alexandria database", "space_group": "C2/m", "cell": {"a": 12.254, "b": 6.658, "c": 4.743, "beta": 92.48}, "sites": [["Rb", "2a", 0, 0, 0], ["Au", "4i", 0.3475, 0, 0.4141], ["F", "4i", 0.2489, 0, 0.0838], ["F", "4i", 0.444, 0, 0.7533], ["F", "8j", 0.1432, 0.2069, 0.5878]]}}, "notes_on_the_results": {"notes": ["The states at the Fermi level are averaged over about 0.1 eV. Its bands overlap so little that this average may be what gives it most of them, so they and the Sommerfeld coefficient are only rough.", "The crystal's relaxation began in space group C2/m with 11 atoms in the primitive cell, and didn't keep that symmetry.", "Through its 6 F, Au shares edges with 2 Au. That count leaves out Rb.", "The magnetic order is undecided, since the lowest states are too close to rank with confidence.", "It has no gap, as the valence and conduction bands overlap, by at least 0.04 eV.", "With spin–orbit coupling it has no gap, as the valence and conduction bands, of both spins together, overlap by at least 0.02 eV. Without it there is none, as they overlap by at least 0.04 eV. The two overlaps come from different k-points, so a change in them needn't all be the coupling's."]}, "run_times": {"relaxation_and_ground_state": ["The learned potential PET-MAD, first guess at the structure, which DFT may not use (11 atoms): 13 s on 4 vCPUs (AMD EPYC).", "Our DFT code, r²SCAN single point, 2 runs (11 atoms): 12 s (48 k-points, spin-polarised) and 13 s (150 k-points, light settings) on 4 vCPUs (Intel Xeon).", "Our DFT code, r²SCAN single point, 21 runs (spin-polarised): from 7 s (11 atoms, 160 k-points, light settings) to 53 s (22 atoms, 288 k-points) on 16 vCPUs (Intel Xeon), summing to 8.0 min.", "Our DFT code, r²SCAN relaxation, 2 runs (spin-polarised): 37 s (11 atoms, 243 k-points, 6 steps) and 2.2 min (22 atoms, 288 k-points, 11 steps) on 16 vCPUs (Intel Xeon).", "Our DFT code, r²SCAN single point with band energies, 5 runs (11 atoms, 528 k-points, spin-polarised): from 27 s (bands at 15 k-points) to 53 s (bands at 30 k-points) on 16 vCPUs (Intel Xeon), summing to 3.5 min.", "Our DFT code, r²SCAN single point with density of states (11 atoms, 140 k-points, 1,120-point k-mesh for the density of states, spin-polarised): 67 s on 16 vCPUs (Intel Xeon).", "Our DFT code, r²SCAN+SOC single point with density of states (11 atoms, 140 k-points, 1,120-point k-mesh for the density of states): 6.0 min on 16 vCPUs (Intel Xeon).", "Our DFT code, r²SCAN+SOC single point with band energies (11 atoms, 140 k-points, bands at 21 k-points): 44 s on 16 vCPUs (Intel Xeon).", "Together these used 6.0 vCPU-hours."]}}